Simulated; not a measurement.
{"formula": "Ag2PdO2", "space_group": "Immm", "property": "relaxed structure and ground state", "method": {"name": "r²SCAN", "program": "dft", "in_general": "The crystal is relaxed with density functional theory in a plane-wave PAW code, using r²SCAN, a meta-GGA functional, with spin. DFT starts from a learned potential's guess (PET-MAD or PET-OMat) where that lies near the starting structure, and from the starting structure too where the guess goes far. A few collinear magnetic orders are tried wherever a moment survives, and the relaxation keeps the starting symmetry unless such an order lowers it. All this is at 0 K, for perfectly ordered crystals, without zero-point energy, spin–orbit coupling, a Hubbard U or long-range dispersion forces."}, "values": {"volume_Å3_per_atom": 13.62, "density_g_per_cm3": 8.63, "formation_energy_eV_per_atom": -0.317, "cohesive_energy_eV_per_atom": 3.42, "band_gap_eV": 0.26, "least_direct_gap_eV": 1.13, "magnetic_order": "none"}, "structure": {"cell": {"a": 3.01, "b": 4.554, "c": 9.938}, "sites": [["Ag", "4i", 0, 0, 0.3576], ["Pd", "2a", 0, 0, 0], ["O", "4j", 0.5, 0, 0.1392]], "relaxed_in": "r²SCAN", "starting_structure": "a measured one from the Crystallography Open Database", "before_relaxation": {"space_group": "Immm", "cell": {"a": 3.008, "b": 4.555, "c": 9.898}, "sites": [["Ag", "4i", 0, 0, 0.3576], ["Pd", "2a", 0, 0, 0], ["O", "4j", 0.5, 0, 0.1373]]}}, "measured": ["Measured at an unlisted temperature: a = 3.008 Å, b = 4.555 Å and c = 9.898 Å (Schreyer and Jansen, Solid State Sciences, 2001; COD 1509691). The relaxed volume is 0.5% larger. In the measured cell, the relaxed fractional coordinates put every atom within 0.02 Å of its measured place."], "notes_on_the_results": {"notes": ["Relaxed Ag₂PdO₂: space group Immm, 5 atoms in the primitive cell, 13.62 Å³ per atom, 8.63 g/cm³", "Neighbours: Ag has 4 O (2 at 2.28 and 2 at 2.64 Å, the nearest two 178° apart), 3 Ag (1 at 2.83 and 2 at 3.01 Å) and 4 Pd at 3.07 Å. Pd has 4 O at 2.04 Å, 2 Pd at 3.01 Å and 8 Ag at 3.07 Å. O has 2 Pd at 2.04 Å (95° apart) and 4 Ag (2 at 2.28 and 2 at 2.64 Å).", "Formation energy: −0.317 eV per atom, from fcc Ag (space group Fm-3m), fcc Pd (space group Fm-3m, ferromagnetic in r²SCAN, unlike the real metal; the moments lower it by about 10 meV per atom) and O₂ molecules.", "Magnetism: no moments survive from a start with parallel spins.", "Band gap (r²SCAN): 0.26 eV, indirect, from the zone-boundary point k = (0.5, 0.5, 0.5) to Γ. The least direct gap is 1.13 eV, at Γ. Here k is in the reciprocal axes of the conventional cell."]}, "run_times": {"this_calculation": ["r²SCAN single point, 4 runs (5 atoms): from 4 s (200 k-points, light settings) to 15 s (135 k-points, spin-polarised) on 4 vCPUs (AMD EPYC), summing to 42 s.", "r²SCAN relaxation, 2 runs (5 atoms): 23 s (320 k-points, 9 steps) and 25 s (512 k-points, 2 steps) on 4 vCPUs (AMD EPYC).", "r²SCAN single point with band energies, 2 runs (5 atoms, 320 k-points): 3 s (bands at 21 k-points) and 19 s (bands at 307 k-points) on 4 vCPUs (AMD EPYC).", "Together these used 7.5 vCPU-minutes."]}}